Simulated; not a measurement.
{"formula": "In3AlO6", "space_group": "R-3", "property": "point defect", "of": {"defect": "Al on In's site"}, "method": {"name": "HSE06 supercell at one k-point, with the atoms held where r²SCAN left them after a search in PBEsol, and corrected for its size", "program": "VASP 6.6.1, with our DFT code for the band gap and the permittivities, and pydefect 0.10.1 for the correction", "known_error": "This sort of defect wasn't checked systematically, but donors' levels deeper than 0.1 eV were 0.3 eV from measured ones on average, and anion vacancies' 0.5 eV; it binds localised holes less deeply than our study in r²SCAN, by up to 2 eV in the widest gaps."}, "notes": ["Charges from +4 to −2 were calculated, in a supercell of 80 atoms whose images lie 10.5 Å apart. There, at one mean-value k-point, away from Γ, VASP relaxed 21 defect structures with PBEsol, and then, with r²SCAN, the best at each charge that the defect held. A relaxation stops, often at its first step in the second functional, once it is predicted to gain under 4 meV more in the first or 8 meV in the second, and that gain is counted. One that runs out of steps may have up to 50 meV left. The size correction (after Kumagai and Oba) uses a static permittivity of 10.0 to 11.1 by axis.", "An electron that might trap itself beside it wasn't sought.", "The remaining notes are on the crystal's structure and ground state.", "The gap of an oxide of Zn, Cd, In or tetravalent Sn in r²SCAN is often half the real one."], "caution": "Some of these results are doubtful; see the notes after them.", "values": {"stable_charges": null, "transition_levels": null}, "structure": {"cell": {"a": 8.851, "c": 10.459}, "sites": [["In", "18f", 0.0422, 0.267, 0.2066], ["Al", "3a", 0, 0, 0], ["Al", "3b", 0, 0, 0.5], ["O", "18f", 0.0246, 0.1979, 0.4031], ["O", "18f", 0.0265, 0.1829, 0.8877]], "relaxed_in": "r²SCAN", "starting_structure": "a calculated one from the Alexandria database"}, "ground_state": {"method": "r²SCAN", "program": "our DFT code", "energy_above_hull_meV_per_atom": 25, "magnetic_order": "none"}, "notes_on_the_results": {"notes": ["VASP then ran HSE06 on four of the defect's structures and on the perfect cell, with the atoms held. Those are the states that were stable in r²SCAN or might become so, and the hybrid hasn't tested any other charge. The valence-band top is the perfect cell's highest level, moved by r²SCAN's step from its k-point to the true top, and the gap of 3.3 eV is HSE06's by our DFT code.", "Its levels in HSE06 aren't settled, since the study in r²SCAN, with self-interaction taken out, traps a hole on it, and the hybrid binds it less than that study does, and by under 0.6 eV if at all, on a structure from that study.", "Counting from the valence-band top, the study from r²SCAN's energies, in the same gap, has (+3/+1) unsettled at 0.08 eV; (+1/0) at 0.75 eV. That study's energy at a charge of +1 isn't plain r²SCAN's, whose self-interaction tends to spread a carrier. The trapped hole's energy is taken from its orbital, as calculated in the same structure without that carrier.", "These further numbers aren't settled. By HSE06's own states, at +3, +2, +1 and 0, (+3/+2) lies 0.04 eV above the valence-band top, the metastable (+1/0) lies 0.41 eV above the valence-band top and (+2/0) lies 0.48 eV above the valence-band top."]}, "run_times": {"this_property": ["Our DFT code, r²SCAN single point (20 atoms, 54 k-points): 8 s on 4 vCPUs (AMD EPYC).", "Our DFT code, HSE06 single point with band energies (20 atoms, 54 k-points, bands at 2 k-points): 81 s on 16 vCPUs (AMD EPYC).", "Our DFT code, r²SCAN single point with band energies (20 atoms, 81 k-points, bands at 4 k-points): 9 s on 4 vCPUs (AMD EPYC).", "Our DFT code, r²SCAN DFPT Γ-point phonons, permittivity and Born charges with their ground state (20 atoms, 81 k-points, further k-points of its own for the field's response): 68 s on 16 vCPUs (AMD EPYC).", "pydefect, finite-size charge corrections, 30 runs: 1 to 3 s each on 4 vCPUs, summing to 66 s.", "Its runs, timed or not, include those on the perfect crystal, and the semilocal search for the defect's structures."]}}